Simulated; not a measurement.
{"formula": "MgRuBi", "space_group": "P4/nmm", "property": "plasma frequency and Fermi velocity", "method": {"name": "r²SCAN", "program": "The DFT code and BoltzTraP2 26.3.1", "known_error": "In our tests on 28 metals, its plasma frequencies missed the measured ones by 13% in the median and were mostly too high, most of all in the magnets Fe and FeSn, at 1.7 and 2.6 times the measured."}, "notes": ["BoltzTraP2 interpolated the bands from 168 irreducible k-points. The sums over the Fermi surface are at 300 K, without spin–orbit coupling. The plasma frequency is Drude's, unscreened. All electrons are taken to have one mean free path λ, which isn't calculated. Correlations that make electrons heavier are left out."], "structure": {"origin_choice": 2, "cell": {"a": 4.449, "c": 6.304}, "sites": [["Mg", "2c", 0.25, 0.25, 0.2512], ["Ru", "2a", 0.75, 0.25, 0], ["Bi", "2c", 0.25, 0.25, 0.7358]], "relaxed_in": "r²SCAN", "starting_structure": "a calculated one from the Alexandria database"}, "values": {"plasma_frequency_eV": 3.48, "rms_fermi_velocity_1e5_m_per_s": 4.0, "resistivity_times_mean_free_path_1e-16_ohm_m2": 17.2, "lowest_plasma_frequency_eV": 2.61, "highest_plasma_frequency_eV": 3.84, "resistivity_times_mean_free_path_along_best_axis_1e-16_ohm_m2": 14.9, "resistivity_times_mean_free_path_along_worst_axis_1e-16_ohm_m2": 25.0}, "ground_state": {"method": "r²SCAN", "program": "dft", "energy_above_hull_meV_per_atom": 80, "magnetic_order": "none"}, "notes_on_the_results": {"notes": ["The plasma frequency is 3.84 eV in the ab plane and 2.61 along c, with a root mean square of 3.48. On their own k-mesh, these sums have 0.60 states per eV and atom at the Fermi level.", "The resistivity times λ is 14.9 × 10⁻¹⁶ Ω m² in the ab plane and 25.0 along c, with a harmonic mean of 17.2."]}, "run_times": {"this_property": ["r²SCAN single point with band energies, 2 runs (6 atoms, 392 k-points): 8 s (bands at 72 k-points) and 18 s (bands at 168 k-points) on 4 vCPUs.", "r²SCAN single point with band energies (6 atoms, 392 k-points, bands at 320 k-points): 8 s on 16 vCPUs (Intel Xeon).", "BoltzTraP2, band interpolation and Boltzmann transport, 2 runs (6 atoms, 3 bands): 2 s (72 irreducible k-points) and 3 s (168 irreducible k-points) on 4 vCPUs (AMD EPYC).", "Together these used 4.2 vCPU-minutes."]}}